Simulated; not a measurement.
{"formula": "C21H18O", "space_group": "P-1", "property": "relaxed structure and formation energy", "method": {"name": "r²SCAN+rVV10", "program": "dft", "known_error": "On molecular and organic crystals with hydrogen in our tests, none with a Hubbard U, it put 14 formation energies 0.1 eV per atom below their measured enthalpies, and made volumes 5% too small, on average. Its competing phases and elements may have used any of our builds. Put on one zero, their energies agreed within 0.13 meV per atom in nine of ten, but about one magnetic run in fifty ended in another state."}, "notes": ["The hull is built from a list of measured and predicted phases of these elements, in the same method. Most of those were relaxed by a learned potential and then loosely by DFT, which in a few left the potential's cell as it was.", "The formation energy leaves out zero-point energy, which matters with so much hydrogen.", "The cohesive energy is relative to free atoms, and not to free molecules.", "An organic compound can lie far above the hull and still keep, since its bonds change only over high barriers.", "The groups are judged by their atoms' distances, and leave out bonds to metals.", "A label such as C1 counts that element's sites, in the structure's order.", "The formation energy is relative to graphite, H₂ molecules and O₂ molecules.", "Our list of phases has no other structure of this formula, so none was compared.", "In a crystal of molecules, the gap in r²SCAN+rVV10 was typically 35 to 45% narrower than by G₀W₀ in our tests."], "values": {"formation_energy_eV_per_atom": -0.051, "energy_above_hull_meV_per_atom": 158, "cohesive_energy_eV_per_atom": 5.22, "band_gap_eV": 2.99, "gap_is_direct": false, "least_direct_gap_eV": 3.01, "density_g_per_cm3": 1.31, "volume_Å3_per_atom": 9.07, "magnetic_order": "none", "covalent_groups_of_non_metals_per_formula_unit": {"C21H18O": 1}, "dimensions_of_bonding": 0, "is_polar": false, "nearest_neighbours_Å": {"C–H": 1.08, "C–O": 1.22, "C–C": 1.39}, "neighbours": {"C1": "1 H at 1.10 Å and 3 C (1 at 1.51 and 2 at 1.53 Å)", "C2, C3, C6, C7, C8, C9, C10, C14, C16, C17, C18, C19, C20 and C21": "1 H at 1.08 to 1.09 Å and 2 C at 1.39 to 1.40 Å (C–C–C 120 to 121°)", "C4, C5, C11 and C12": "3 C at 1.39 to 1.53 Å", "C13": "1 O at 1.22 Å and 2 C at 1.49 and 1.53 Å", "C15": "3 H (2 at 1.09 and 1 at 1.10 Å) and 1 C at 1.50 Å", "H1, H2, H3, H4, H5, H6, H7, H8, H9, H10, H11, H12, H13, H14, H15, H16, H17 and H18": "1 C at 1.08 to 1.10 Å", "O": "1 C at 1.22 Å"}, "lowest_mixture_of_other_formulas": [{"formula": "CH4", "space_group": "I-43m", "share_of_atoms": 0.5, "formation_energy_eV_per_atom": -0.258, "structure_is_from": "the Materials Project"}, {"formula": "C", "share_of_atoms": 0.425}, {"formula": "H2O", "space_group": "R-3", "share_of_atoms": 0.075, "formation_energy_eV_per_atom": -1.067, "structure_is_from": "the Materials Project"}], "energy_above_that_mixture_meV_per_atom": 158}, "structure": {"cell": {"a": 5.678, "b": 8.864, "c": 15.433, "alpha": 94.52, "beta": 99.99, "gamma": 106.72}, "sites": [["C", "2i", 0.0122, 0.1195, 0.2856], ["C", "2i", 0.0095, 0.1627, 0.6213], ["C", "2i", 0.0167, 0.2947, 0.5778], ["C", "2i", 0.0539, 0.2879, 0.2651], ["C", "2i", 0.0581, -0.002, 0.7993], ["C", "2i", 0.0705, 0.8931, 0.0745], ["C", "2i", 0.094, 0.5096, 0.8015], ["C", "2i", 0.1253, 0.9996, 0.1514], ["C", "2i", 0.1489, 0.596, 0.2195], ["C", "2i", 0.141, 0.6628, 0.7796], ["C", "2i", 0.1688, 0.2164, 0.9552], ["C", "2i", 0.1767, 0.0765, 0.6114], ["C", "2i", 0.1814, 0.9345, 0.6566], ["C", "2i", 0.1858, 0.3397, 0.5222], ["C", "2i", 0.2232, 0.3383, 0.0349], ["C", "2i", 0.2965, 0.3951, 0.2867], ["C", "2i", 0.299, 0.1031, 0.8304], ["C", "2i", 0.3443, 0.5482, 0.2637], ["C", "2i", 0.3528, 0.2111, 0.907], ["C", "2i", 0.3505, 0.1259, 0.5576], ["C", "2i", 0.3534, 0.2549, 0.5121], ["H", "2i", 0.1102, 0.6379, 0.4119], ["H", "2i", 0.1247, 0.8707, 0.3363], ["H", "2i", 0.1191, 0.2923, 0.0852], ["H", "2i", 0.192, 0.1137, 0.3222], ["H", "2i", 0.1828, 0.7146, 0.201], ["H", "2i", 0.1682, 0.442, 0.0161], ["H", "2i", 0.2156, 0.8947, 0.0368], ["H", "2i", 0.1876, 0.4406, 0.4866], ["H", "2i", 0.2464, 0.4713, 0.8352], ["H", "2i", 0.3128, 0.0827, 0.174], ["H", "2i", 0.3297, 0.7451, 0.7976], ["H", "2i", 0.4233, 0.3805, 0.0649], ["H", "2i", 0.4503, 0.3573, 0.32], ["H", "2i", 0.4469, 0.103, 0.7944], ["H", "2i", 0.483, 0.0608, 0.5524], ["H", "2i", 0.4859, 0.2886, 0.4689], ["H", "2i", 0.5345, 0.629, 0.2802], ["H", "2i", 0.459, 0.7061, 0.0712], ["O", "2i", 0.3395, 0.8683, 0.6495]], "relaxed_in": "r²SCAN+rVV10", "before_relaxation": {"source": "a measured one from the Crystallography Open Database", "space_group": "P-1", "cell": {"a": 5.798, "b": 9.044, "c": 15.82, "alpha": 94.69, "beta": 100, "gamma": 106.81}, "sites": [["C", "2i", 0.0036, 0.107, 0.2835], ["C", "2i", 0.0242, 0.1693, 0.6208], ["C", "2i", 0.0332, 0.2947, 0.5757], ["C", "2i", 0.0447, 0.2733, 0.263], ["C", "2i", 0.0615, 0.0092, 0.7994], ["C", "2i", 0.0686, 0.8887, 0.078], ["C", "2i", 0.0993, 0.5298, 0.8022], ["C", "2i", 0.1201, 0.9893, 0.154], ["C", "2i", 0.1348, 0.5754, 0.2211], ["C", "2i", 0.1444, 0.68, 0.782], ["C", "2i", 0.1635, 0.2159, 0.9542], ["C", "2i", 0.1838, 0.0819, 0.6133], ["C", "2i", 0.1863, 0.9442, 0.6604], ["C", "2i", 0.1974, 0.3321, 0.521], ["C", "2i", 0.2155, 0.3284, 0.0347], ["C", "2i", 0.278, 0.3805, 0.2868], ["C", "2i", 0.2946, 0.1119, 0.832], ["C", "2i", 0.3237, 0.5307, 0.2655], ["C", "2i", 0.3443, 0.2139, 0.9077], ["C", "2i", 0.3515, 0.1234, 0.5596], ["C", "2i", 0.3562, 0.2474, 0.5128], ["H", "2i", 0.0734, 0.6447, 0.4178], ["H", "2i", 0.0916, 0.8575, 0.3429], ["H", "2i", 0.1219, 0.2782, 0.0761], ["H", "2i", 0.1641, 0.1031, 0.3171], ["H", "2i", 0.1653, 0.6782, 0.2065], ["H", "2i", 0.1668, 0.4199, 0.0204], ["H", "2i", 0.1957, 0.8914, 0.0469], ["H", "2i", 0.2002, 0.4168, 0.489], ["H", "2i", 0.2303, 0.4988, 0.8324], ["H", "2i", 0.2823, 0.0586, 0.1748], ["H", "2i", 0.3058, 0.7518, 0.7989], ["H", "2i", 0.3919, 0.3609, 0.0604], ["H", "2i", 0.4088, 0.3508, 0.3183], ["H", "2i", 0.4231, 0.1126, 0.8019], ["H", "2i", 0.4641, 0.0664, 0.5549], ["H", "2i", 0.4688, 0.2734, 0.4753], ["H", "2i", 0.4852, 0.6026, 0.2815], ["H", "2i", 0.4941, 0.716, 0.0717], ["O", "2i", 0.3415, 0.8786, 0.6548]]}}, "measured": ["Measured at 150 K: a = 5.798 Å, b = 9.044 Å, c = 15.820 Å, α = 94.69°, β = 100.00° and γ = 106.81° (Green et al., New Journal of Chemistry, 2007; COD 7052093). The relaxed volume is 6.3% smaller. In the measured cell, the relaxed fractional coordinates put every atom but H within 0.19 Å of its measured place, and every H within 0.34 Å. A measured place of H is often rough, above all where it was found with X-rays, which hardly see H and put it too near the atom that it is bonded to."], "notes_on_the_results": {"notes": ["DFT reaches this structure both by itself and after a learned potential has taken the relaxation's first steps. No distortion of lower symmetry was looked for, except any that an order of spins or orbitals brings, so the crystal may be unstable against one.", "Its volume ends 6% smaller than in the measured structure from which it began. The calculation leaves out thermal and zero-point expansion.", "The strongest bonds, judged by their lengths, form separate C₂₁H₁₈O groups, and the shortest contact between those is H–H at 1.94 Å. Between atoms other than H it is C–C at 3.23 Å.", "No moments survive from a start with parallel spins.", "The band gap is indirect, from the zone-boundary point k = (0, 0.5, −0.5) to the zone-boundary point k = (0.5, 0, 0). The least direct gap lies at a point near k = (0.5, −0.17, 0.25). Here k is in the reciprocal axes of the conventional cell."]}, "run_times": {"relaxation_and_ground_state": ["The learned potential PET-MAD, first guess at the structure, which DFT may not use (80 atoms): 46 s on 4 vCPUs (Intel Xeon).", "r²SCAN+rVV10 single point, 2 runs (80 atoms, 16 k-points, spin-polarised): 26 to 73 s each on 16 vCPUs.", "r²SCAN+rVV10 relaxation, 4 runs (80 atoms): from 31 s (12 k-points, 10 steps) to 93 s (64 k-points, 2 steps) on 16 vCPUs (Intel Xeon), summing to 4.1 min.", "r²SCAN+rVV10 single point with band energies, 2 runs (80 atoms, 16 k-points): 38 s (bands at 70 k-points) and 42 s (bands at 59 k-points) on 16 vCPUs (Intel Xeon).", "Together these used 1.9 vCPU-hours."]}}